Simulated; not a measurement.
{"formula": "Zr2Ni2Zn", "space_group": "P4/mbm", "property": "Bader charges", "method": {"name": "r²SCAN, with Bader's analysis of the density", "program": "our DFT code", "known_error": "In our tests on over 100 crystals, our DFT code's and VASP's mean charges of an element differed by 0.01 e in the median, and by about 0.3 e at most, in perchlorates, where our DFT code's match a calculation with all the electrons."}, "notes": ["A Bader charge is not an oxidation state: in a salt it's usually smaller, and in an alloy it also counts how the atoms share the space.", "Our own script averages the atoms' charges, and gives any maximum of the density on a bond between two like atoms of a non-metal or metalloid to those atoms.", "Electrons between the atoms, as in an electride, count as an atom's unless the density has a maximum there."], "values": {"mean_charges_e": {"Zr": 1.49, "Ni": -1.26, "Zn": -0.46}, "mean_basin_volumes_Å3": {"Zr": 14.2, "Ni": 16.9, "Zn": 17.9}}, "structure": {"cell": {"a": 6.995, "c": 3.275}, "sites": [["Zr", "4g", 0.1742, 0.6742, 0], ["Ni", "4h", 0.3742, 0.8742, 0.5], ["Zn", "2b", 0, 0, 0.5]], "relaxed_in": "r²SCAN", "starting_structure": "a calculated one from the Open Quantum Materials Database"}, "ground_state": {"method": "r²SCAN", "program": "our DFT code", "energy_above_hull_meV_per_atom": 11, "magnetic_order": "none"}, "run_times": {"this_property": ["Our DFT code, r²SCAN single point with Bader charges (10 atoms, 550 k-points): 32 s on 4 vCPUs (AMD EPYC)."]}}